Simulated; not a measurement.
{"title": "H(g) + SiH₂Cl* → SiH₂* + HCl(g), at a surface Si atom on otherwise H-covered 4H-SiC(0001)", "sort": "abstraction by a radical", "process": "epitaxy on 4H-SiC from the vapour, or its doping, pretreatment or contamination", "equation": "H(g) + SiH₂Cl* → SiH₂* + HCl(g)", "surface": "H-covered 4H-SiC(0001): the face that ends in Si. Each dangling bond bears H, except at the reacting site. The site is two neighbouring top atoms (Si and Si), of which the first bears SiH₂Cl and the second H. The step takes place at the first of those two atoms. In the equation, * marks a group on the surface.", "molecules": ["atomic hydrogen"], "series": [{"series": "abstraction by a radical, as the reaction changes (crystal: 4H-SiC; face: (0001); cover of the other sites: H; other atom's group: H; at a surface Si atom)", "what_changes": "the reaction", "here": "H(g) + SiH₂Cl* → SiH₂* + HCl(g)"}, {"series": "abstraction by a radical, as the face changes (reaction: H(g) + SiH₂Cl* → SiH₂* + HCl(g); crystal: 4H-SiC; cover of the other sites: H; other atom's group: H)", "what_changes": "the face", "here": "(0001), at a surface Si atom"}], "method": {"slab": "The slab has 8 atomic layers, and was built at the bulk's r²SCAN+rVV10 lattice constants. Its lowest two layers are held, as is the underside's ending of H. The top's reconstruction and cover were chosen, and weren't tested against others. For this record DFT relaxed all but the 36 held atoms of the slab's 123 (Si₄₉C₄₈H₂₅Cl), in a periodic cell of 10.65 by 10.65 Å at 120° (0.98 nm²) that is 27.5 Å high.", "dft": "Plane-wave PAW DFT in our DFT code, with a cutoff of 510 eV (around which the plane waves fade out), a 2×2 mesh of k-points shifted from Γ by 0.5 and 0.5 of a step, Gaussian smearing of 0.02 eV and a dipole correction. Each gas is one molecule in a box, at the same cutoff. Structures were converged on r²SCAN+rVV10's own forces, to 0.03 eV/Å unless a doubt says otherwise, by our optimiser, in which a learned potential only chooses the next point. Each energy is then a single point with a search for lower electronic states, magnetic ones included. The values in HSE06-D3(BJ), rev-vdW-DF2, RPBE and ωB97M-V are such single points on r²SCAN+rVV10's structures, and not those methods' own minima or saddles. RPBE has no dispersion term, so can put a state that dispersion binds, as it does a large adsorbed molecule, far too high.", "search": "Paths were searched with the potential PET-MAD (PET-MAD-S 1.6, learned from r²SCAN without spin), with D3(BJ) added. From 1 choice of reacting atoms it relaxed 80 poses with the bonds half made, tried to climb from 15 of them to saddles, and drove the bonds from 10 other starts, and found 10 paths, repeats included. One of the lowest paths was then tried in DFT. Each saddle has a negative curvature in DFT, and was followed down on both sides. A lower path, or another reaction altogether, may exist. Any barrier between the gas and the path's start wasn't searched for in DFT.", "clusters": "A value “on a cluster” is the slab's in ωB97M-V, plus the named method's less ωB97M-V's on H6ClSi2, which is cut from each structure around the reacting atoms, with H on its 3 cut bonds. A gas is its own cluster. Those runs are our DFT code's, all-electron and scalar-relativistic, with the functionals in x2c-TZVPPall with added diffuse functions, and with no counterpoise correction. CCSD(T) is on restricted Hartree–Fock orbitals, with a frozen core and frozen natural orbitals, in x2c-TZVPPall, and MP2 adds the step to x2c-QZVPPall with diffuse functions, without extrapolating. Whatever the cluster leaves out, such as most of a molecule's binding by dispersion, stays the hybrid's. As a test of the cut, the change from r²SCAN+rVV10 to ωB97M-V in the barrier differs by 0.01 eV between cluster and slab, or 4% of that value.", "zero_point_terms": "They are harmonic, from the vibrations of 6 atoms at and around the reacting bonds, with all the others held. Each is for r²SCAN+rVV10's own states, and needn't suit a method whose value is between others.", "warnings": "The optimiser's points go through the program's interface for dynamics, which can warn of a trajectory's energy whenever the search jumps to an unrelated structure. A real change of electronic state at a given structure shows against its single point, and is then listed as a doubt."}, "known_errors": ["This sort of step missed our check against measurements. Against 3 measured activation energies for an H atom to take hydrogen from silicon or diamond, with zero-point terms added and the lowest of our mechanisms for each, r²SCAN+rVV10 was off by 0.15 eV on average (131% of their mean size), and too low in each. Most of that error is diamond's, as silicon has almost no barrier.", "In 94 random steps of this kind, a second search with two to four times the tries found a path more than 0.1 eV lower, or one with no barrier, in 6, where barriers averaged 1.0 eV. Six slower ones hadn't ended, and neither search can find a mechanism that wasn't among its routes.", "On our structures, mostly of non-metals, VASP's single points repeated 133 of r²SCAN+rVV10's barriers to 0.008 eV on average (1% of their mean size), and 159 reaction energies to 0.012 eV (1%). A finer k-mesh moved such values by under 0.01 eV on average (under 1%), and by 0.17 eV at most.", "Energies are electronic ones, extrapolated to no smearing, with no zero-point, thermal or entropy terms and no spin–orbit coupling. They hold for this slab and coverage, and the slab's size wasn't varied for this case."], "reacting_bonds": {"site_and_mechanism": "the radical bonds to the Cl atom", "bonds_to_form": ["H124–Cl121"], "bonds_to_break": ["Si120–Cl121"]}, "outcome": "One saddle was found on the path.", "values": [{"quantity": "barrier", "definition": "The energy of the saddle less that of intermediate 1. That minimum lies above the reactants apart in ωB97M-V, so there the rise from the gas is larger.", "eV": {"r²SCAN+rVV10": 0.31, "CCSD(T) on a cluster": 0.65, "HSE06-D3(BJ)": 0.45, "rev-vdW-DF2": 0.2, "RPBE": 0.28, "ωB97M-V": 0.63}, "agreement": "The slab's 4 methods with dispersion span 0.43 eV, or 139% of r²SCAN+rVV10's value.", "zero_point_term_to_add_eV": {"r²SCAN+rVV10": 0.01}}, {"quantity": "saddle's energy from the gas", "definition": "The energy of the saddle less that of the reactants apart. It's negative where the saddle lies below the gas's level.", "eV": {"r²SCAN+rVV10": 0.29, "CCSD(T) on a cluster": 0.65, "HSE06-D3(BJ)": 0.45, "rev-vdW-DF2": 0.17, "RPBE": 0.31, "ωB97M-V": 0.66}, "agreement": "The slab's 4 methods with dispersion agree on the sign, and span 0.49 eV, or 169% of r²SCAN+rVV10's value. RPBE, without dispersion, has the same sign as r²SCAN+rVV10.", "zero_point_term_to_add_eV": {"r²SCAN+rVV10": 0.02}}, {"quantity": "reverse barrier", "definition": "The energy of the saddle less that of the path's end.", "eV": {"r²SCAN+rVV10": 0.61, "CCSD(T) on a cluster": 0.93, "HSE06-D3(BJ)": 0.74, "rev-vdW-DF2": 0.59, "RPBE": 0.73, "ωB97M-V": 0.86}, "agreement": "The slab's 4 methods with dispersion span 0.27 eV, or 44% of r²SCAN+rVV10's value.", "zero_point_term_to_add_eV": {"r²SCAN+rVV10": -0.07}}, {"quantity": "largest rise", "definition": "Each method's own largest rise from one state to a later one, between the reactants and the products, among the states that it calculated. In r²SCAN+rVV10 it's from intermediate 1 to the saddle.", "eV": {"r²SCAN+rVV10": 0.31, "CCSD(T) on a cluster": 0.65, "HSE06-D3(BJ)": 0.45, "rev-vdW-DF2": 0.2, "RPBE": 0.31, "ωB97M-V": 0.66}, "agreement": "The slab's 4 methods with dispersion span 0.46 eV, or 148% of r²SCAN+rVV10's value.", "zero_point_term_to_add_eV": {"r²SCAN+rVV10": 0.01}}, {"quantity": "adsorption energy", "definition": "The energy of intermediate 1 less that of the reactants apart. It's negative where the gas binds, before it reacts. Only places near the reacting sites were searched.", "eV": {"r²SCAN+rVV10": -0.02, "CCSD(T) on a cluster": 0.0, "HSE06-D3(BJ)": 0.0, "rev-vdW-DF2": -0.03, "RPBE": 0.03, "ωB97M-V": 0.03}, "agreement": "The slab's 4 methods with dispersion lie on both sides of zero, and span 0.06 eV.", "zero_point_term_to_add_eV": {"r²SCAN+rVV10": 0.01}}, {"quantity": "reaction energy", "definition": "The energy of the products apart less that of the reactants apart. It's negative where the step releases energy. The surface after was relaxed from this path's end, and may not be in its lowest form.", "eV": {"r²SCAN+rVV10": -0.21, "CCSD(T) on a cluster": -0.15, "HSE06-D3(BJ)": -0.14, "rev-vdW-DF2": -0.31, "RPBE": -0.46, "ωB97M-V": -0.08}, "agreement": "The slab's 4 methods with dispersion agree on the sign, and span 0.23 eV, or 110% of r²SCAN+rVV10's value. RPBE, without dispersion, has the same sign as r²SCAN+rVV10.", "zero_point_term_to_add_eV": {"r²SCAN+rVV10": 0.08}}, {"quantity": "reaction energy before anything leaves", "definition": "The energy of the path's end less that of the reactants apart.", "eV": {"r²SCAN+rVV10": -0.32, "CCSD(T) on a cluster": -0.28, "HSE06-D3(BJ)": -0.29, "rev-vdW-DF2": -0.42, "RPBE": -0.42, "ωB97M-V": -0.2}, "agreement": "The slab's 4 methods with dispersion agree on the sign, and span 0.22 eV, or 69% of r²SCAN+rVV10's value. RPBE, without dispersion, has the same sign as r²SCAN+rVV10.", "zero_point_term_to_add_eV": {"r²SCAN+rVV10": 0.09}}, {"quantity": "desorption energy of what leaves", "definition": "The energy of the products apart less that of the path's end. It includes the surface's relaxation afterwards, and no barrier to it was searched for.", "eV": {"r²SCAN+rVV10": 0.11, "CCSD(T) on a cluster": 0.12, "HSE06-D3(BJ)": 0.15, "rev-vdW-DF2": 0.12, "RPBE": -0.05, "ωB97M-V": 0.12}, "agreement": "The slab's 4 methods with dispersion agree on the sign, and span 0.04 eV, or 36% of r²SCAN+rVV10's value. RPBE, without dispersion, has the opposite sign to r²SCAN+rVV10.", "zero_point_term_to_add_eV": {"r²SCAN+rVV10": -0.02}}], "rate_constants": {"about": "log₁₀ of rates in s⁻¹ over one saddle at one site, by harmonic transition-state theory. Each takes its method's energies, and r²SCAN+rVV10's quantum vibrations of the atoms that the zero-point terms cover, with those under 50 cm⁻¹ raised to that. The spread is that of the methods with dispersion. It isn't the whole error, since tunnelling, other paths, anharmonic motion and the other atoms' entropy are left out. None is given where a barrier is too low for the theory, or from a molecule that the method binds by under 3kT. They haven't been checked against measurements, and aren't rates of growth or etching.", "tables": [{"of": "From the gas over the saddle. It's for a free site and an ideal gas at 1 Torr, and holds while adsorbed molecules mostly desorb again. None is given where they would mostly fill the site.", "rates": [{"celsius": 1100, "log10_per_second": {"r²SCAN+rVV10": 4.6, "CCSD(T) on a cluster": 3.2, "HSE06-D3(BJ)": 4.0, "rev-vdW-DF2": 5.0, "RPBE": 4.5, "ωB97M-V": 3.2}, "spread_in_decades": 1.8}, {"celsius": 1350, "log10_per_second": {"r²SCAN+rVV10": 4.8, "CCSD(T) on a cluster": 3.6, "HSE06-D3(BJ)": 4.3, "rev-vdW-DF2": 5.1, "RPBE": 4.7, "ωB97M-V": 3.6}, "spread_in_decades": 1.5}, {"celsius": 1600, "log10_per_second": {"r²SCAN+rVV10": 4.9, "CCSD(T) on a cluster": 3.9, "HSE06-D3(BJ)": 4.5, "rev-vdW-DF2": 5.2, "RPBE": 4.8, "ωB97M-V": 3.9}, "spread_in_decades": 1.3}]}]}, "notes": ["Where two minima follow each other on the path, the saddle between them wasn't located. They can differ in conformation or in bonding.", "In the potential, 10 of the 10 paths that were found reached the product with no saddle."], "states": {"about": "All of these are r²SCAN+rVV10's, unless a key names another method. An atom's number is its place in the cell, and a bonded neighbour is any atom within about 1.3 times the sum of the covalent radii, which at a saddle can be a mere contact. Energies count from the surface before the step, with any arriving gas far away. An imaginary wavenumber is from DFT's curvature along a direction that the optimiser's model gave, so its size is a lower limit. Stiff vibrations are the harmonic ones above 1300 cm⁻¹, of the atoms around the reacting bonds alone. Atoms' moments are Hirshfeld's. A slab's gap and edges are those of the whole thin slab at its k-points, surface states and underside included, so they aren't the material's own. Those points omit Γ, so they can overstate even the slab's gap, and serve only to compare states. Where a molecule has no bound empty level, its LUMO is a state of its box. The dipole is the whole cell's, and is positive where its positive end is on top.", "in_order": [{"state": "the surface before the step", "is": "a minimum", "lengths_Å": {"Si120–Cl121": 2.07}, "stiff_vibrations_per_cm": [2237, 2247], "bonded_neighbours_Å": {"Si120": "H123 1.48, H122 1.48, Cl121 2.07, Si5 2.42", "Cl121": "Si120 2.07"}, "bader_charges_e": {"Si120": 2.06, "Cl121": -0.78}, "gap_eV": {"r²SCAN+rVV10": 3.13, "HSE06-D3(BJ)": 3.73}, "band_edges_from_the_vacuum_eV": {"r²SCAN+rVV10": {"highest_filled": -6.38, "lowest_empty": -3.25}, "HSE06-D3(BJ)": {"highest_filled": -6.77, "lowest_empty": -3.04}}, "dipole_e_Å": -1.1}, {"state": "the arriving gas", "is": "an atom of H", "bonded_neighbours_Å": {"H124": "none"}, "bader_charges_e": {"H124": 0.0}, "moments_muB": {"molecule": 1.0, "H124": 1.0}}, {"state": "the path's start", "is": "a minimum", "energy_eV": -0.02, "lengths_Å": {"H124–Cl121": 3.03, "Si120–Cl121": 2.07}}, {"state": "intermediate 1", "is": "a minimum", "energy_eV": -0.02, "lengths_Å": {"H124–Cl121": 2.87, "Si120–Cl121": 2.07}, "stiff_vibrations_per_cm": [2237, 2247], "bonded_neighbours_Å": {"Si120": "H123 1.48, H122 1.48, Cl121 2.07, Si5 2.42", "Cl121": "Si120 2.07", "H124": "none"}, "bader_charges_e": {"Si120": 2.06, "Cl121": -0.79, "H124": 0.0}, "moments_muB": {"cell": 1.0, "H124": 0.95}, "gap_eV": {"r²SCAN+rVV10": 3.12, "HSE06-D3(BJ)": 3.73}, "dipole_e_Å": -1.1}, {"state": "the saddle", "is": "a saddle", "energy_eV": 0.29, "lengths_Å": {"H124–Cl121": 1.6, "Si120–Cl121": 2.25}, "angles_deg": {"Si120–Cl121–H124": 160}, "imaginary_wavenumber_per_cm": 568, "stiff_vibrations_per_cm": [2229, 2245], "bonded_neighbours_Å": {"Si120": "H123 1.48, H122 1.48, Cl121 2.25, Si5 2.40", "Cl121": "H124 1.60, Si120 2.25", "H124": "Cl121 1.60"}, "bader_charges_e": {"Si120": 1.8, "Cl121": -0.61, "H124": 0.08}, "moments_muB": {"cell": 1.0, "H124": 0.47, "Si120": 0.24, "Cl121": 0.18}, "gap_eV": {"r²SCAN+rVV10": 1.94, "HSE06-D3(BJ)": 2.33}, "dipole_e_Å": -1.07}, {"state": "the path's end", "is": "a minimum", "energy_eV": -0.32, "lengths_Å": {"H124–Cl121": 1.28, "Si120–Cl121": 3.68}, "stiff_vibrations_per_cm": [2212, 2234, 2941], "bonded_neighbours_Å": {"Si120": "H123 1.48, H122 1.48, Si5 2.35", "Cl121": "H124 1.28", "H124": "Cl121 1.28"}, "bader_charges_e": {"Si120": 1.28, "Cl121": -0.3, "H124": 0.29}, "moments_muB": {"cell": 1.0, "Si120": 0.68}, "gap_eV": {"r²SCAN+rVV10": 1.91, "HSE06-D3(BJ)": 2.33}, "dipole_e_Å": -0.77}, {"state": "the surface after the step", "is": "a minimum", "stiff_vibrations_per_cm": [2213, 2236], "bonded_neighbours_Å": {"Si120": "H122 1.48, H123 1.48, Si5 2.35"}, "bader_charges_e": {"Si120": 1.28}, "moments_muB": {"cell": 1.0, "Si120": 0.71}, "gap_eV": {"r²SCAN+rVV10": 1.96, "HSE06-D3(BJ)": 2.37}, "band_edges_from_the_vacuum_eV": {"r²SCAN+rVV10": {"highest_filled": -5.43, "lowest_empty": -3.46}, "HSE06-D3(BJ)": {"highest_filled": -5.66, "lowest_empty": -3.29}}, "dipole_e_Å": -0.97}, {"state": "the leaving gas", "is": "a molecule of HCl", "lengths_Å": {"H124–Cl121": 1.28}, "stiff_vibrations_per_cm": [2971], "bonded_neighbours_Å": {"Cl121": "H124 1.28", "H124": "Cl121 1.28"}, "bader_charges_e": {"Cl121": -0.29, "H124": 0.29}, "homo_lumo_gap_eV": {"r²SCAN+rVV10": 7.77, "HSE06-D3(BJ)": 8.29}}]}, "structures": {"about": "Positions in Å of the reacting groups and the atoms that hold them, with the vacuum along +z. The slab is periodic in its plane, so two bonded atoms may be printed a cell apart. The minima and saddles are r²SCAN+rVV10's.", "the path's start": "Si5 1.78 3.08 15.30; Si120 1.68 2.95 17.71; Cl121 2.64 4.43 18.78; H122 0.27 2.99 18.16; H123 2.28 1.68 18.17; H124 2.51 4.44 21.80", "the saddle": "Si5 1.78 3.08 15.29; Si120 1.74 3.02 17.70; Cl121 2.69 4.64 18.94; H122 0.35 3.03 18.21; H123 2.43 1.81 18.21; H124 3.16 5.46 20.23", "the path's end": "Si5 1.78 3.08 15.28; Si120 1.85 3.21 17.63; Cl121 3.44 6.00 19.44; H122 0.58 3.43 18.35; H123 2.68 2.21 18.35; H124 3.79 6.61 20.51"}, "run_times": ["relaxations with the learned potential PET-MAD and D3(BJ) (123 atoms): 57 s on 8 vCPUs (AMD EPYC).", "search for the step's paths with the learned potential PET-MAD and D3(BJ) (124 atoms): 1,602 s on 16 vCPUs (AMD EPYC).", "r²SCAN+rVV10 relaxation in our DFT code, with the learned potential PET-MAD choosing the steps, 2 runs (122 to 123 atoms): 129 to 148 s each on 16 vCPUs (AMD EPYC, Intel Xeon).", "r²SCAN+rVV10 single point in our DFT code, with a search for lower electronic states, 6 runs (122 to 124 atoms): 130 to 290 s each on 16 vCPUs (AMD EPYC, Intel Xeon).", "r²SCAN+rVV10 relaxation of a molecule in our DFT code, with the learned potential PET-MAD choosing the steps, 2 runs (1 to 2 atoms): 35 to 42 s each on 8 vCPUs (AMD EPYC, Intel Xeon).", "r²SCAN+rVV10 single point of a molecule in our DFT code, with a search for lower electronic states, 2 runs (1 to 2 atoms): 34 to 44 s each on 8 vCPUs (AMD EPYC, Intel Xeon).", "r²SCAN+rVV10 search for saddles and their ends in our DFT code, with the learned potential PET-MAD choosing the steps (124 atoms): 1,429 s on 16 vCPUs (AMD EPYC).", "rev-vdW-DF2 single point of a molecule in our DFT code, with a search for lower electronic states, 2 runs (1 to 2 atoms): 10 to 33 s each on 8 vCPUs (AMD EPYC, Intel Xeon).", "RPBE single point of a molecule in our DFT code, with a search for lower electronic states, 2 runs (1 to 2 atoms): 7 to 18 s each on 8 vCPUs (AMD EPYC, Intel Xeon).", "HSE06-D3(BJ) single point of a molecule in our DFT code, with a search for lower electronic states, 2 runs (1 to 2 atoms): 8 to 34 s each on 8 vCPUs (AMD EPYC, Intel Xeon).", "ωB97M-V single point of a molecule in our DFT code, with a search for lower electronic states, 2 runs (1 to 2 atoms): 18 to 68 s each on 8 vCPUs (AMD EPYC, Intel Xeon).", "rev-vdW-DF2 single point in our DFT code, with a search for lower electronic states (123 atoms): 48 s on 16 vCPUs (AMD EPYC).", "RPBE single point in our DFT code, with a search for lower electronic states (123 atoms): 67 s on 16 vCPUs (Intel Xeon).", "HSE06-D3(BJ) single point in our DFT code, with a search for lower electronic states (123 atoms): 660 s on 16 vCPUs (Intel Xeon).", "ωB97M-V single point in our DFT code, with a search for lower electronic states (123 atoms): 2,221 s on 16 vCPUs (Intel Xeon).", "rev-vdW-DF2 single points on 4 structures in our DFT code, with a search for lower electronic states (124 atoms): 495 s on 16 vCPUs (Intel Xeon).", "RPBE single points on 4 structures in our DFT code, with a search for lower electronic states (124 atoms): 216 s on 16 vCPUs (AMD EPYC).", "HSE06-D3(BJ) single points on 4 structures in our DFT code, with a search for lower electronic states (124 atoms): 2,326 s on 16 vCPUs (Intel Xeon).", "ωB97M-V single points on 4 structures in our DFT code, with a search for lower electronic states (124 atoms): 26,812 s on 16 vCPUs (AMD EPYC).", "r²SCAN+rVV10 force constants by finite differences in our DFT code, 5 runs (122 to 124 atoms): 369 to 1,597 s each on 16 vCPUs (AMD EPYC, Intel Xeon).", "r²SCAN+rVV10 force constants by finite differences in our DFT code, 2 runs (1 to 2 atoms): 24 to 64 s each on 8 vCPUs (AMD EPYC, Intel Xeon).", "single points of a molecule or a capped cluster in HSE06-D3(BJ), ωB97M-V, r²SCAN+rVV10, in a triple-zeta basis, in our DFT code, 7 runs (1 to 9 atoms): 3 to 24 s each on 8 vCPUs (AMD EPYC, AMD EPYC 9755, Intel Xeon).", "CCSD(T) of a molecule or a capped cluster in a triple-zeta basis, with MP2 in a quadruple-zeta one, in our DFT code, 7 runs (1 to 9 atoms): 2 to 85 s each on 8 vCPUs (AMD EPYC, Intel Xeon)."]}